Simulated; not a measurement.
{"formula": "Ni2CuAl", "space_group": "Cmmm", "property": "Bader charges", "method": {"name": "r²SCAN, with Bader's analysis of the density", "program": "our DFT code", "known_error": "In our tests on over 100 crystals, our DFT code's and VASP's mean charges of an element differed by 0.01 e in the median, and by about 0.3 e at most, in perchlorates, where our DFT code's match a calculation with all the electrons."}, "notes": ["A Bader charge is not an oxidation state: in a salt it's usually smaller, and in an alloy it also counts how the atoms share the space.", "Our own script averages the atoms' charges, and gives any maximum of the density on a bond between two like atoms of a non-metal or metalloid to those atoms.", "Electrons between the atoms, as in an electride, count as an atom's unless the density has a maximum there."], "structure": {"cell": {"a": 5.237, "b": 6.378, "c": 2.703}, "sites": [["Ni", "4e", 0.25, 0.25, 0], ["Cu", "2c", 0.5, 0, 0.5], ["Al", "2d", 0, 0, 0.5]], "relaxed_in": "r²SCAN", "starting_structure": "a calculated one from the Alexandria database"}, "values": {"mean_charges_e": {"Ni": -0.87, "Cu": -0.12, "Al": 1.86}, "mean_basin_volumes_Å3": {"Ni": 14.0, "Cu": 11.4, "Al": 5.7}}, "ground_state": {"method": "r²SCAN", "program": "our DFT code", "energy_above_hull_meV_per_atom": 46, "magnetic_order": "none"}, "notes_on_the_results": {"notes": ["The remaining notes are on the crystal's structure and ground state.", "The crystal lies 46 meV per atom above another structure of this formula, one built by analogy with a form of Pt₂CuAl, in space group P4/mmm."]}, "run_times": {"this_property": ["Our DFT code, r²SCAN single point with Bader charges (4 atoms, 4,864 k-points): 70 s on 4 vCPUs (Intel Xeon)."]}}